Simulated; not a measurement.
{"formula": "LiAgInF5", "space_group": "C2/c", "property": "refractive index and optical absorption", "method": {"name": "r²SCAN by independent particles, moved to HSE06's gap, without excitons, local fields, phonons or spin–orbit coupling", "program": "dft", "known_error": "In our tests on 54 crystals with direct gaps over 1.2 eV, it missed the refractive index measured below the gap by 3% on average, while Abbe numbers were about a quarter too high, and absorption near the edge was often only half the measured."}, "notes": ["The onsets rest on HSE06's gap, which is too narrow in such halides, and leave out excitons, which lower a real edge and so take back part of that error. In our tests on five, that gap lay from 1.5 eV under the measured edge of absorption to 0.3 above it.", "The remaining notes are on the crystal's structure and ground state.", "r²SCAN puts Cu's and Ag's filled d levels too high, so such a compound's gap is typically 1 to 2 eV too narrow, and can close."], "caution": "Some of these results are doubtful; see the notes after them.", "structure": {"cell": {"a": 6.747, "b": 9.429, "c": 7.725, "beta": 112.38}, "sites": [["Li", "4e", 0, 0.3135, 0.25], ["Ag", "4e", 0, 0.6492, 0.25], ["In", "4a", 0, 0, 0], ["F", "4e", 0, 0.9115, 0.25], ["F", "8f", 0.1195, 0.1919, 0.1274], ["F", "8f", 0.187, 0.435, 0.4258]], "relaxed_in": "r²SCAN", "starting_structure": "a calculated one from the Alexandria database"}, "values": {"refractive_index_at_long_wavelengths": 1.49, "electronic_permittivity": 2.23, "refractive_index_at_589_nm": 1.51, "refractive_index_at_589_nm_by_polarisation": {"at 7° from c": 1.5, "nearly perpendicular to the bc plane": 1.51, "along b": 1.51}, "birefringence_at_long_wavelengths": 0.011, "birefringence_at_589_nm": 0.012, "abbe_number": 65, "onset_of_direct_absorption_at_1_per_μm_eV": 5.21, "onset_above_band_gap_eV": 1.11, "onset_of_direct_absorption_at_10_per_μm_eV": 7.35, "direct_absorption_at_589_nm_per_μm": 0, "efficiency_of_an_ideal_solar_cell_0.5_μm_thick_by_direct_absorption_percent": 0.0}, "ground_state": {"method": "r²SCAN", "program": "dft", "energy_above_hull_meV_per_atom": 25, "magnetic_order": "none"}, "notes_on_the_results": {"notes": ["Every transition is moved up by 1.53 eV, which makes the least direct gap 4.10 eV, as in HSE06. That is also its band gap.", "The transition across r²SCAN's least direct gap, at Γ, is forbidden or nearly so: its Kane energy 2|p|²/m is under 0.01 eV. The first transition at that point whose mean Kane energy is 1 eV or more lies 2.84 eV higher.", "Direct absorption that is under 1 per μm, but can still matter in a thick piece, begins at the least direct gap of 4.10 eV.", "Some polarisation reaches 1 per μm at 4.88 eV, and at 5.85 eV all of them do, a spread of 0.97 eV. The first polarisation lies along b and the last at 42° from a, 90° apart.", "Up to 11 eV, the mean ε₂, smoothed by 0.1 eV, has a peak of 1.8 at 10.4 eV.", "Spin–orbit coupling, which is left out, narrows the band gap by 0.10 eV, and may move the onsets by as much."]}, "run_times": {"this_property": ["HSE06 single point with band energies (16 atoms, 45 k-points, bands at 5 k-points): 16 s on 16 vCPUs (AMD EPYC).", "r²SCAN single point with independent-particle optics (16 atoms, 84 k-points, 119 bands, k·p interpolation between the k-points): 1.7 min on 4 vCPUs (Intel Xeon).", "r²SCAN single point with independent-particle optics (16 atoms, 84 k-points, 1 k-point for the optics, 26 empty bands): 21 s on 4 vCPUs (AMD EPYC).", "Together these used 13 vCPU-minutes."]}}